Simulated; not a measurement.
{"formula": "MnFe", "space_group": "Pmmn", "property": "electric field gradients and quadrupole couplings", "method": {"name": "r²SCAN", "program": "dft", "known_error": "In our tests on 74 crystals, none a known magnet or with a U, 83 quadrupole couplings lay typically 10% from the measured ones, but small ones can be far off, and in four salts with nearly degenerate d orbitals Fe's Mössbauer splittings were mostly 1.6 to 3 times too large."}, "notes": ["The gradients are for atoms at rest. Vzz is the tensor's principal value of largest size. A coupling is the size of eQVzz/h, for the isotope's tabulated quadrupole moment Q (Stone, IAEA, INDC(NDS)-0833, 2021).", "The gradients are those of the magnetic state, whose order, uneven filling of the orbitals or slight distortion can give a site a gradient or an asymmetry that the structure's symmetry forbids. Where it makes a site's atoms differ, the largest is given. An NQR line leaves out the hyperfine field of that order, which would split it.", "The remaining notes are on the crystal's structure and ground state.", "r²SCAN puts the magnetic metals Cr, Fe and Co too low in energy beside many of their compounds, so one that has been made can seem unstable, most of all where that element is among its competing phases.", "r²SCAN can give a metal moments that are too large, or that the real one lacks, and can choose the wrong order.", "r²SCAN's large moments on Mn made several metals' volumes over 5% too large in our tests."], "caution": "Some of these results are doubtful; see the notes after them.", "structure": {"origin_choice": 2, "cell": {"a": 3.023, "b": 3.972, "c": 4.188}, "sites": [["Mn", "2a", 0.25, 0.25, 0.02], ["Fe", "2b", 0.25, 0.75, 0.4942]], "relaxed_in": "r²SCAN", "starting_structure": "a calculated one from the Alexandria database"}, "values": {"sites": {"Mn": {"Vzz_1e21_V_per_m2": -1.11, "asymmetry": 0.57, "Vzz_axis": "along c", "isotope": "55Mn", "quadrupole_coupling_size_MHz": 8.84, "highest_NQR_line_MHz": 2.51}, "Fe": {"Vzz_1e21_V_per_m2": 4.21, "asymmetry": 0.38}}}, "ground_state": {"method": "r²SCAN", "program": "dft", "energy_above_hull_meV_per_atom": 48, "magnetic_order": "antiferromagnetic"}, "notes_on_the_results": {"notes": ["By Löwdin's projections, Mn's d orbitals hold 5.68 electrons, and dxy + dx²−y² − (dxz + dyz)/2 − dz² is −0.01, with z along the axis of Vzz. These counts move charge from anions to cations, so they compare only between sites with like neighbours, and to about 0.03 electron. A positive imbalance makes Vzz more positive, but uneven p orbitals, which aren't counted, often outweigh it.", "At Fe, a coarser mesh of k-points may change the gradient by up to a quarter, or by 0.04 × 10²¹ V/m² where it is small.", "The remaining notes are on the crystal's structure and ground state.", "The crystal's relaxation moved far from the starting structure."]}, "run_times": {"this_property": ["r²SCAN single point with electric field gradients, 2 runs (8 atoms, spin-polarised): 37 s (1,760 k-points) and 53 s (3,920 k-points) on 16 vCPUs (AMD EPYC).", "r²SCAN single point (8 atoms, 2,250 k-points, spin-polarised): 56 s on 16 vCPUs (AMD EPYC).", "Together these used 39 vCPU-minutes."]}}